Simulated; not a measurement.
{"material": "amorphous SiO₂/largely crystalline HfO₂ with an oxide layer of 75% Ta and 25% Mg", "family": "dipole layers between amorphous silica and largely crystalline hafnia", "design": {"dopant": "Mg", "codopant": "Ta", "share": 75}, "added_cations_1e14_per_cm2": {"Mg": 1.81, "Ta": 5.44}, "method": "Learned potentials made this structure. NEP89 quenched the two films, and PET-MAD relaxed them, and then, with every mass set to 25 u, melted the middle of the stack at 5000 K, held it at 3200 K for 4.5 ps, cooled it to 1400 K in 9 ps and then to 100 K, and relaxed it. r²SCAN at 500 eV (PAW, Γ point, dipole correction) then relaxed it for up to 12 steps, towards 0.12 eV/Å. Atoms tagged 0 stayed where the potentials put them, and those tagged 2 moved as one body. The undoped stacks' and crystalline oxides' values were calculated beforehand in the DFT code, with the same PAW files. A threshold shift is the vacuum step of a blank, which is the same stack with a layer of HfO₂, less this stack's.", "check_against_measurements": "This method missed its check: for six elements, differences between mean shifts were 0.32 V off, where 0.25 was allowed and predicting no change gives 0.44. That supports a large change's direction, and not its size. The other quantities are unchecked.", "limits": "There is no silicon channel, gate metal or fixed charge, and the layer was put at the interface by hand. The potentials have no explicit long-range electrostatics. PET-MAD's energies favour large dipoles more than r²SCAN's do, so it probably exaggerates differences between layers. The slab's free faces can set its gap. The melt's height is fixed by an assumed volume for each oxide, which the added thickness mostly repeats.", "note": "This is one small glass. Its step scatters from glass to glass by 0.6 to 1.2 V, depending on the layer, so only the mean of many is a prediction. A state's shares are as the DFT code divides it among the atoms, and another division would give other shares.", "zero_of_the_shifts": "The blank only adds HfO₂ to HfO₂, which should shift nothing, yet its vacuum step lies 0.26 ± 0.05 V from that of the stack with no layer, for an unknown cause. So the zero of these shifts is unsure by about that much, and those from the blank were mostly more negative than the measured ones. This layer's mean shift is negative from the blank and positive from the stack with no layer, so the calculation doesn't show which way it moves a threshold.", "threshold_shift_of_all_cells_V": {"mean": -0.148, "standard_error": 0.067, "cells": 127, "mean_from_the_stack_with_no_layer": 0.116}, "r2SCAN": {"vacuum_step_hafnia_less_silica_eV": -1.069, "slab_gap_eV": 3.732, "highest_filled_state_shares": {"Si": 0.0, "O": 0.94, "Hf": 0.05, "Mg": 0.0, "Ta": 0.01}, "lowest_empty_state_shares": {"Si": 0.0, "O": 0.34, "Hf": 0.07, "Mg": 0.0, "Ta": 0.58}, "threshold_shift_V": -1.333, "largest_force_left_eV_per_angstrom": 0.092, "dopants": {"Mg": {"effective_coordination_number": 4.4, "oxygen_bond_angstrom": 2.031, "share_of_its_oxygens_on_Si": 0.25, "share_of_its_oxygens_on_Hf": 0.5}, "Ta": {"effective_coordination_number": 5.66, "oxygen_bond_angstrom": 1.976, "share_of_its_oxygens_on_Si": 0.21, "share_of_its_oxygens_on_Hf": 0.61}}, "Si_O_Si_bridges": 44, "oxygens_on_one_Si": 8, "O_O_bonds": 0}, "structure_from_the_learned_potentials": {"cell_angstrom": [10.5, 10.5, 29.0], "elements": "Si O O O O O Si Si Si O O Si O O O O Si O Si O O Si Si O O O Si O O Si O O Si Si O Si O Si O O Si Si Si O O O O O Si O O O O O O O O O Si O O O Si O Si O Si O O O Si O Hf Hf Hf O O O O O O O O O O O O Hf Hf Hf O O Hf Hf Hf O Hf Hf O Hf Hf O O O O O Hf O O O Hf Hf O Hf O O O Hf O Hf O O O O O O O O Hf O O O O O O Hf Hf Hf O Hf O O O O O O O O O O O O Mg O Ta O Ta O O O O Ta Mg O O Ta O Ta Ta", "tags": "1110001011101001010110000001010001111000110010010101001010110110100101012222112221122111111211222121212111221111211122122111122222122121222111221111111111111111111111111", "positions_angstrom": [[9.153, 5.993, 11.091], [8.967, 5.129, 9.753], [4.84, 9.835, 9.978], [1.648, 9.165, 5.546], [3.771, 7.743, 5.168], [7.476, 1.032, 5.809], [1.443, 4.797, 10.919], [8.667, 5.42, 8.222], [6.915, 4.386, 12.202], [2.724, 4.215, 19.475], [6.655, 3.868, 10.681], [5.131, 8.196, 5.955], [10.101, 9.04, 11.273], [7.151, 5.95, 8.103], [3.136, 3.356, 7.112], [5.388, 5.056, 12.606], [9.757, 3.975, 6.2], [8.257, 5.284, 12.26], [4.71, 3.02, 7.084], [4.329, 3.019, 11.208], [1.616, 4.269, 9.38], [0.182, 9.459, 6.162], [2.316, 7.725, 5.865], [6.136, 0.165, 7.832], [9.752, 8.157, 5.825], [8.655, 4.036, 7.389], [6.038, 0.501, 6.272], [2.257, 9.663, 10.891], [9.465, 2.635, 5.395], [1.562, 3.812, 13.674], [4.958, 1.707, 6.146], [1.26, 6.576, 5.446], [10.224, 6.617, 6.01], [3.72, 8.961, 10.744], [2.961, 5.314, 11.302], [5.59, 2.744, 10.168], [7.902, 9.676, 12.541], [5.891, 5.716, 7.114], [1.317, 1.88, 8.413], [0.708, 3.971, 6.917], [6.251, 10.444, 9.452], [3.964, 4.328, 12.109], [0.189, 0.71, 8.572], [9.818, 6.382, 7.582], [9.622, 7.086, 16.107], [0.458, 9.828, 7.738], [9.933, 0.17, 5.446], [6.341, 1.334, 10.297], [9.016, 1.282, 6.163], [1.155, 3.656, 12.08], [6.062, 6.858, 5.94], [0.144, 0.635, 10.172], [9.345, 1.273, 7.783], [4.539, 5.926, 8.005], [3.549, 7.627, 9.832], [2.402, 7.455, 7.475], [8.356, 7.393, 10.993], [9.585, 5.311, 5.272], [0.764, 10.161, 11.324], [0.746, 4.932, 14.472], [4.741, 8.423, 7.526], [4.324, 8.566, 12.188], [8.473, 9.0, 11.182], [5.104, 2.772, 8.628], [7.678, 10.176, 14.087], [5.697, 9.625, 5.449], [1.774, 3.389, 7.982], [0.29, 5.936, 11.228], [5.662, 4.224, 6.514], [7.158, 3.274, 13.314], [3.788, 7.325, 8.282], [7.591, 9.618, 9.933], [4.307, 4.354, 23.392], [7.807, 9.607, 23.41], [6.056, 1.69, 22.295], [7.807, 0.575, 22.018], [2.624, 7.367, 20.219], [2.474, 0.932, 16.356], [6.058, 8.312, 23.779], [4.308, 3.101, 21.807], [7.81, 8.356, 21.824], [8.087, 1.16, 14.505], [3.949, 7.143, 17.932], [6.054, 5.502, 23.824], [6.053, 0.256, 23.831], [9.476, 7.257, 20.082], [4.108, 1.742, 18.074], [3.224, 5.174, 17.705], [4.426, 8.25, 19.673], [7.887, 3.363, 19.646], [6.167, 2.066, 20.099], [4.307, 0.574, 22.01], [0.67, 4.029, 19.286], [2.183, 0.621, 18.606], [4.306, 9.608, 23.407], [0.806, 0.575, 22.01], [0.806, 4.356, 23.397], [7.514, 0.171, 18.798], [4.309, 8.354, 21.823], [4.787, 0.902, 16.395], [7.805, 4.354, 23.395], [2.744, 1.62, 20.215], [2.556, 0.258, 23.828], [5.055, 4.451, 18.607], [5.885, 6.919, 20.175], [0.776, 2.102, 18.335], [2.558, 6.944, 22.304], [9.553, 3.062, 23.77], [7.305, 3.29, 17.402], [6.541, 0.532, 17.213], [4.309, 2.889, 19.696], [0.809, 7.987, 19.608], [9.56, 8.314, 23.78], [7.614, 7.39, 19.214], [9.539, 4.203, 20.265], [6.09, 7.439, 14.243], [7.807, 5.83, 22.012], [9.556, 1.693, 22.299], [1.94, 3.871, 16.714], [9.558, 6.945, 22.305], [2.558, 5.503, 23.825], [2.212, 6.414, 16.32], [1.138, 8.439, 17.549], [6.322, 9.209, 19.44], [3.455, 9.509, 18.336], [2.558, 3.063, 23.762], [0.802, 3.102, 21.813], [9.558, 0.258, 23.832], [2.557, 1.691, 22.293], [7.806, 3.102, 21.81], [10.471, 0.615, 16.111], [9.556, 5.503, 23.825], [0.808, 5.827, 22.011], [1.39, 9.086, 15.221], [0.807, 8.353, 21.823], [9.976, 9.126, 16.439], [0.807, 9.609, 23.406], [6.057, 6.945, 22.303], [6.055, 3.06, 23.764], [0.392, 5.606, 16.382], [8.755, 1.582, 19.483], [8.757, 9.192, 18.111], [4.308, 5.827, 22.006], [2.557, 8.315, 23.777], [9.404, 3.033, 15.486], [0.831, 0.26, 12.826], [1.007, 5.908, 18.495], [5.663, 2.372, 15.411], [8.439, 9.089, 15.046], [6.979, 6.96, 17.275], [0.944, 9.941, 19.55], [10.076, 4.062, 17.502], [7.712, 7.128, 15.392], [6.072, 10.182, 14.326], [0.459, 2.52, 16.446], [3.574, 7.493, 14.767], [2.902, 8.21, 16.621], [7.522, 5.314, 18.986], [7.252, 4.96, 15.443], [3.426, 0.024, 13.912], [4.758, 5.136, 16.303], [4.782, 8.779, 14.029], [4.807, 5.832, 14.513], [3.226, 4.105, 13.564], [4.35, 9.387, 15.981], [7.485, 2.898, 15.163], [1.353, 2.388, 14.489], [1.76, 0.329, 14.543], [6.474, 5.03, 17.291]]}, "structure_after_r2SCAN": {"cell_angstrom": [10.5, 10.5, 29.0], "elements": "Si O O O O O Si Si Si O O Si O O O O Si O Si O O Si Si O O O Si O O Si O O Si Si O Si O Si O O Si Si Si O O O O O Si O O O O O O O O O Si O O O Si O Si O Si O O O Si O Hf Hf Hf O O O O O O O O O O O O Hf Hf Hf O O Hf Hf Hf O Hf Hf O Hf Hf O O O O O Hf O O O Hf Hf O Hf O O O Hf O Hf O O O O O O O O Hf O O O O O O Hf Hf Hf O Hf O O O O O O O O O O O O Mg O Ta O Ta O O O O Ta Mg O O Ta O Ta Ta", "tags": "1110001011101001010110000001010001111000110010010101001010110110100101012222112221122111111211222121212111221111211122122111122222122121222111221111111111111111111111111", "positions_angstrom": [[9.199, 5.816, 11.096], [9.03, 5.022, 9.716], [4.845, 9.796, 9.952], [1.648, 9.165, 5.546], [3.771, 7.743, 5.168], [7.476, 1.032, 5.809], [1.498, 4.643, 10.939], [8.667, 5.42, 8.222], [6.996, 4.144, 12.153], [2.86, 3.592, 19.257], [6.708, 3.769, 10.599], [5.131, 8.196, 5.955], [10.136, 8.853, 10.934], [7.151, 5.95, 8.103], [3.136, 3.356, 7.112], [5.45, 4.727, 12.605], [9.757, 3.975, 6.2], [8.292, 5.108, 12.255], [4.71, 3.02, 7.084], [4.394, 2.784, 11.157], [1.657, 4.264, 9.363], [0.182, 9.459, 6.162], [2.316, 7.725, 5.865], [6.136, 0.165, 7.832], [9.752, 8.157, 5.825], [8.655, 4.036, 7.389], [6.038, 0.501, 6.272], [2.278, 9.614, 10.762], [9.465, 2.635, 5.395], [1.601, 3.415, 13.57], [4.958, 1.707, 6.146], [1.26, 6.576, 5.446], [10.224, 6.617, 6.01], [3.731, 8.901, 10.694], [3.026, 5.108, 11.355], [5.662, 2.624, 10.12], [8.003, 9.46, 12.386], [5.891, 5.716, 7.114], [1.317, 1.88, 8.413], [0.708, 3.971, 6.917], [6.275, 10.345, 9.418], [4.01, 4.045, 12.095], [0.189, 0.71, 8.572], [9.818, 6.382, 7.582], [9.658, 6.62, 15.937], [0.458, 9.828, 7.738], [9.933, 0.17, 5.446], [6.452, 1.235, 10.232], [9.016, 1.282, 6.163], [1.208, 3.385, 11.963], [6.062, 6.858, 5.94], [0.14, 0.609, 10.171], [9.345, 1.273, 7.783], [4.539, 5.926, 8.005], [3.543, 7.552, 9.827], [2.402, 7.455, 7.475], [8.376, 7.197, 10.947], [9.585, 5.311, 5.272], [0.753, 9.994, 11.187], [0.766, 4.517, 14.364], [4.741, 8.423, 7.526], [4.337, 8.406, 12.091], [8.51, 8.801, 11.009], [5.104, 2.772, 8.628], [7.757, 9.801, 13.958], [5.697, 9.625, 5.449], [1.774, 3.389, 7.982], [0.33, 5.752, 11.291], [5.662, 4.224, 6.514], [7.321, 2.92, 13.107], [3.788, 7.325, 8.282], [7.576, 9.423, 9.805], [4.432, 3.676, 23.073], [7.932, 8.928, 23.091], [6.182, 1.011, 21.976], [7.932, -0.104, 21.699], [2.754, 6.754, 19.931], [2.504, 0.497, 16.186], [6.184, 7.634, 23.46], [4.433, 2.423, 21.488], [7.936, 7.678, 21.506], [8.185, 0.766, 14.396], [4.086, 6.598, 17.659], [6.18, 4.823, 23.506], [6.179, -0.423, 23.512], [9.612, 6.678, 19.776], [4.225, 1.191, 17.759], [3.318, 4.641, 17.529], [4.544, 7.682, 19.391], [8.036, 2.861, 19.366], [6.312, 1.373, 19.75], [4.432, -0.105, 21.691], [0.801, 3.479, 19.163], [2.234, 0.073, 18.324], [4.432, 8.93, 23.088], [0.932, -0.103, 21.692], [0.932, 3.677, 23.078], [7.449, -0.249, 18.55], [4.434, 7.675, 21.504], [4.842, 0.456, 16.004], [7.931, 3.676, 23.076], [2.903, 0.968, 19.925], [2.682, -0.42, 23.509], [5.21, 3.91, 18.438], [6.006, 6.352, 19.866], [0.878, 1.614, 18.184], [2.684, 6.266, 21.985], [9.679, 2.384, 23.452], [7.4, 2.833, 17.099], [6.555, 0.035, 16.908], [4.45, 2.275, 19.382], [0.938, 7.41, 19.345], [9.685, 7.636, 23.462], [7.739, 6.946, 18.97], [9.637, 3.657, 20.101], [6.187, 7.06, 14.05], [7.933, 5.151, 21.693], [9.681, 1.014, 21.98], [2.002, 3.371, 16.533], [9.684, 6.267, 21.986], [2.684, 4.824, 23.506], [2.323, 5.853, 16.105], [1.168, 7.801, 17.273], [6.36, 8.72, 19.235], [3.428, 8.9, 18.107], [2.683, 2.384, 23.444], [0.928, 2.424, 21.494], [9.683, -0.421, 23.513], [2.682, 1.013, 21.974], [7.932, 2.424, 21.491], [10.541, 0.144, 15.955], [9.682, 4.824, 23.506], [0.934, 5.149, 21.692], [1.47, 8.632, 15.022], [0.933, 7.674, 21.504], [10.01, 8.66, 16.288], [0.932, 8.931, 23.087], [6.183, 6.266, 21.984], [6.181, 2.382, 23.445], [0.448, 5.16, 16.268], [8.855, 1.095, 19.074], [8.746, 8.704, 17.897], [4.434, 5.149, 21.688], [2.682, 7.636, 23.458], [9.496, 2.646, 15.32], [0.793, -0.122, 12.744], [1.177, 5.352, 18.327], [5.742, 1.969, 15.119], [8.521, 8.665, 14.851], [6.998, 6.528, 17.062], [0.937, 9.378, 19.186], [10.164, 3.577, 17.4], [7.791, 6.694, 15.19], [6.15, 9.788, 14.21], [0.521, 2.078, 16.297], [3.654, 7.016, 14.559], [2.961, 7.659, 16.41], [7.713, 4.833, 18.7], [7.285, 4.584, 15.228], [3.529, -0.277, 13.877], [4.829, 4.597, 16.137], [4.856, 8.367, 13.911], [4.952, 5.45, 14.443], [3.258, 3.697, 13.502], [4.412, 8.891, 15.821], [7.572, 2.504, 14.979], [1.391, 1.969, 14.327], [1.793, -0.104, 14.417], [6.561, 4.59, 17.093]]}, "run_times": ["melt and quench of 2 cells with the learned potential PET-MAD, 64 runs (169 atoms): 2,224 to 4,476 s each on 4 vCPUs (AMD EPYC, Intel Xeon).", "r²SCAN relaxation, 128 runs (169 atoms): 119 to 1,225 s each on 16 vCPUs (AMD EPYC, Intel Xeon).", "HSE06 single point, 4 runs (169 atoms): 440 to 830 s each on 16 vCPUs (AMD EPYC, Intel Xeon)."]}